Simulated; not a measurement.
{"formula": "Ag2TaNbO6", "space_group": "P2_12_12", "property": "orbital make-up of the electronic states", "method": {"name": "r²SCAN, with Löwdin's projections of the states", "program": "our DFT code", "known_error": "In our tests on 61 crystals, our DFT code and VASP agreed within 0.05 eV on a centre and 1 point on a share nine times in ten, but another choice of orbitals often changes a share by 10 to 60% of itself, and typically moves a centre by 0.1 eV, or by 0.3 for an early metal's d and 0.7 for a metal's p."}, "notes": ["Our DFT code projects the states on free atoms' orbitals, made orthogonal by Löwdin's method, and our own script averages over energy, so counts and shares are approximate.", "A shell's centre is the mean energy of the middle 80% of its filled states, over all its element's atoms, and its marks are the means around their 10% and 90% points. Its count includes its share of the bonds, so a formally empty shell has one too.", "What a shell has below the lowest energy that is counted, as in the 2s bands of N, O and F, is left out, so its count can be short.", "Energies are from the valence-band top, and states are counted down to −12 eV. A shell may have gaps between its marks, so its centre is a mean and needn't be a level. Weight in a distant band can pull a mark far out, and the centre too.", "The shares of the highest filled and the lowest empty state are means over any states that are degenerate with them. Those within 0.3 eV can differ, since a flatter band nearby can outweigh that state.", "The rest of the states lies in shells that aren't named, such as most elements' outer s, or in no orbital, as between the atoms. Most metals' empty p shells aren't projected on, so their neighbours' counts and shares take in part of that weight.", "These states are calculated without spin–orbit coupling, which would split Ta 5d.", "The remaining notes are on the crystal's structure and ground state.", "r²SCAN puts Cu's and Ag's filled d levels too high, so such a compound's gap is typically 0.8 to 1.5 eV too narrow, and can close."], "caution": "The crystal's structure or ground state is in some doubt; see the notes after the results.", "values": {"filled_shells": {"Ag 4d": {"electrons_per_atom": 9.9, "centre_eV": -1.27, "lower_mark_eV": -3.2, "upper_mark_eV": -0.3}, "Ta 5d": {"electrons_per_atom": 2.4, "centre_eV": -4.53, "lower_mark_eV": -5.9, "upper_mark_eV": -1.9}, "Nb 4d": {"electrons_per_atom": 2.5, "centre_eV": -4.54, "lower_mark_eV": -5.9, "upper_mark_eV": -1.8}, "O 2p": {"electrons_per_atom": 4.9, "centre_eV": -3.14, "lower_mark_eV": -5.5, "upper_mark_eV": -0.5}}, "shares_within_0.3_eV_of_the_valence_band_top_percent": {"Ag 4d": 53, "O 2p": 44, "Nb 4d": 1, "Ta 5d": 1, "the rest": 1}, "shares_within_0.3_eV_of_the_conduction_band_bottom_percent": {"Nb 4d": 57, "Ta 5d": 33, "O 2p": 7, "Ag 4d": 2, "the rest": 2}, "shares_of_the_highest_filled_state_percent": {"Ag 4d": 55, "O 2p": 43, "the rest": 1}, "shares_of_the_lowest_empty_state_percent": {"Nb 4d": 58, "Ta 5d": 36, "O 2p": 4, "the rest": 1}}, "structure": {"cell": {"a": 5.608, "b": 15.649, "c": 5.544}, "sites": [["Ag", "2a", 0, 0, 0.2442], ["Ag", "2b", 0, 0.5, 0.2453], ["Ag", "4c", 0.0201, 0.2503, 0.2418], ["Ta", "4c", 0.0198, 0.375, 0.746], ["Nb", "4c", 0.0206, 0.1251, 0.7461], ["O", "2a", 0, 0, 0.808], ["O", "2b", 0, 0.5, 0.8078], ["O", "4c", 0.0177, 0.7499, 0.6934], ["O", "4c", 0.2115, 0.3897, 0.4644], ["O", "4c", 0.2122, 0.1105, 0.4648], ["O", "4c", 0.2217, 0.6394, 0.0337], ["O", "4c", 0.2214, 0.8601, 0.0353]], "relaxed_in": "r²SCAN", "starting_structure": "a calculated one from the Alexandria database"}, "ground_state": {"method": "r²SCAN", "program": "our DFT code", "energy_above_hull_meV_per_atom": 10, "magnetic_order": "none"}, "notes_on_the_results": {"notes": ["The remaining notes are on the crystal's structure and ground state.", "Learned potentials relaxed some other structures of this formula and put them higher, and DFT didn't calculate them, so one may still be lower."]}, "run_times": {"this_property": ["Our DFT code, r²SCAN single point with density of states (40 atoms, 75 k-points, 400-point k-mesh for the density of states): 6.4 min on 16 vCPUs (Intel Xeon)."]}}